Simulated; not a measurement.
{"formula": "Ca4Zn", "space_group": "P-42_1c", "property": "plasma frequency and Fermi velocity", "method": {"name": "r²SCAN", "program": "The DFT code and BoltzTraP2 26.3.1", "known_error": "In our tests on 28 metals, its plasma frequencies missed the measured ones by 13% in the median and were mostly too high, most of all in the magnets Fe and FeSn, at 1.7 and 2.6 times the measured."}, "notes": ["BoltzTraP2 interpolated the bands from 990 irreducible k-points. The sums over the Fermi surface are at 300 K, without spin–orbit coupling. The plasma frequency is Drude's, unscreened. All electrons are taken to have one mean free path λ, which isn't calculated. Correlations that make electrons heavier are left out."], "caution": "The crystal's structure or ground state is in some doubt; see the notes after the results.", "structure": {"cell": {"a": 6.95, "c": 7.428}, "sites": [["Ca", "8e", 0.1541, 0.267, 0.338], ["Zn", "2a", 0, 0, 0]], "relaxed_in": "r²SCAN", "starting_structure": "a calculated one from the Alexandria database"}, "values": {"plasma_frequency_eV": 3.11, "rms_fermi_velocity_1e5_m_per_s": 4.25, "resistivity_times_mean_free_path_1e-16_ohm_m2": 23.7, "lowest_plasma_frequency_eV": 3.08, "highest_plasma_frequency_eV": 3.19, "resistivity_times_mean_free_path_along_best_axis_1e-16_ohm_m2": 23.4, "resistivity_times_mean_free_path_along_worst_axis_1e-16_ohm_m2": 24.3}, "ground_state": {"method": "r²SCAN", "program": "dft", "energy_above_hull_meV_per_atom": 37, "magnetic_order": "none"}, "notes_on_the_results": {"notes": ["The plasma frequency is 3.08 eV in the ab plane and 3.19 along c, with a root mean square of 3.11. On their own k-mesh, these sums have 0.74 states per eV and atom at the Fermi level.", "The resistivity times λ is 23.4 × 10⁻¹⁶ Ω m² in the ab plane and 24.3 along c, with a harmonic mean of 23.7.", "The remaining notes are on the crystal's structure and ground state.", "Another structure of this formula, one from Alexandria in space group I4/mmm, lies 27 meV per atom below the crystal."]}, "run_times": {"this_property": ["r²SCAN single point with band energies (10 atoms, 128 k-points, bands at 30 k-points): 47 s on 4 vCPUs (Intel Xeon).", "r²SCAN single point with band energies, 8 runs (10 atoms, 128 k-points): from 18 s (bands at 70 k-points) to 74 s (bands at 990 k-points) on 16 vCPUs (Intel Xeon), summing to 5.2 min.", "BoltzTraP2, band interpolation and Boltzmann transport, 5 runs (10 atoms, 7 bands): from 2 s (70 irreducible k-points) to 9 s (990 irreducible k-points) on 4 vCPUs (AMD EPYC), summing to 19 s.", "Together these used 88 vCPU-minutes."]}}